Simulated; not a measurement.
{"formula": "BaBi2Se4", "space_group": "Cmcm", "property": "band gap under pressure", "method": {"name": "r²SCAN+rVV10, from cells of slightly less and more volume with the shape and atoms relaxed, at 0 K", "program": "dft", "known_error": "In our tests of r²SCAN on nine mostly stiff crystals without moments, the gap's dE/d ln V was on average 1.0 eV from the measured one and its dE/dP 7 meV per GPa, though a soft crystal's error per GPa can be many times that."}, "notes": ["The remaining notes are on the crystal's structure and ground state.", "The ground state's two gaps alone don't show whether spin–orbit coupling has inverted the bands.", "Without spin–orbit coupling, the gap in r²SCAN+rVV10 of a compound of Pb, Bi or Po can be far wider than the real one, as it is in PbTe and Bi₂Te₃.", "With spin–orbit coupling a gap in r²SCAN+rVV10 is usually too narrow, unless the bands are inverted, so it needn't be nearer the real one than the gap without."], "caution": "Some of these results are doubtful; see the notes after them.", "values": {"gap_slope_with_pressure_meV_per_GPa": -23.5, "gap_slope_with_log_volume_eV": 1.22, "least_direct_gap_slope_with_log_volume_eV": 1.22, "hydrostatic_bulk_modulus_GPa": 51.8}, "structure": {"cell": {"a": 4.261, "b": 13.914, "c": 14.407}, "sites": [["Ba", "4c", 0, 0.1114, 0.25], ["Bi", "8f", 0, 0.3655, 0.0689], ["Se", "4a", 0, 0, 0], ["Se", "4c", 0, 0.4427, 0.25], ["Se", "8f", 0, 0.2687, 0.6146]], "relaxed_in": "r²SCAN+rVV10", "starting_structure": "a calculated one from the Alexandria database"}, "ground_state": {"method": "r²SCAN+rVV10", "program": "dft", "energy_above_hull_meV_per_atom": 39, "band_gap_eV": 0.89, "band_gap_with_spin_orbit_eV": 0.24, "magnetic_order": "none"}, "notes_on_the_results": {"notes": ["With 2% less and more volume (steps of 0.02 in ln V), and the shape and atoms relaxed, the pressure changes by +1.08 and −0.99 GPa, which is a bulk modulus of 51.8 GPa. Each 1% of volume changes a by 0.29%, b by 0.34% and c by 0.38%.", "The r²SCAN+rVV10 gap changes by −27 meV when squeezed and by +21 meV when stretched, so dE/d ln V is 1.22 eV and dE/dP is −23.5 meV per GPa.", "The gap stays direct, so the least direct gap has nearly the same slope.", "Spin–orbit coupling more than halves the gap in r²SCAN+rVV10, so these values, which leave it out, may be far off.", "The remaining notes are on the crystal's structure and ground state.", "The crystal lies 39 meV per atom above another structure of this formula, one built by analogy with a form of BaBi₂S₄, in space group P-6."]}, "run_times": {"this_property": ["r²SCAN+rVV10 relaxation in a fixed cell, 6 runs (14 atoms, 96 k-points): from 17 s to 30 s (both of those: 4 steps) on 16 vCPUs (AMD EPYC), summing to 2.0 min.", "r²SCAN+rVV10 single point with band energies, 3 runs (14 atoms, 80 k-points, bands at 32 k-points): 9 to 15 s each on 16 vCPUs, summing to 36 s.", "Together these used 42 vCPU-minutes."]}}